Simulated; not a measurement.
{"formula": "Mg3Bi2", "space_group": "P-3m1", "property": "the elastic constants, and the bulk, shear and Young's moduli", "method": {"name": "small strains, starting from the crystal as relaxed in OFR2", "program": "VASP 6.6.1", "run_in": "OFR2", "as_run": ["VASP strained the relaxed crystal, in OFR2."], "in_general": "The cell is strained slightly along each independent direction, its atoms are relaxed, and the elastic constants are read from the stresses, in the ground state's own method and magnetic order. The moduli are Hill's means for a dense polycrystal at 0 K. They say how a perfect crystal gives at first, and nothing of when it yields or breaks. Our DFT code, VASP or ABINIT gives the forces and stresses, and our own scripts fit the constants to them. Outside our DFT code they also relax the atoms, and they correct VASP's stress for its cutoff."}, "notes": ["VASP strained the relaxed crystal, in OFR2."], "structure": {"cell": {"a": 4.623, "c": 7.328}, "sites": [["Mg", "1a", 0, 0, 0], ["Mg", "2d", "1/3", "2/3", 0.3724], ["Bi", "2d", "1/3", "2/3", 0.7792]], "relaxed_in": "OFR2", "starting_structure": "a calculated one from the Materials Project"}, "values": {"bulk_modulus_in_GPa": 41, "shear_modulus_in_GPa": 18, "Young's_modulus_in_GPa": 47}, "notes_on_the_results": {"notes": ["Elastic constants in GPa (atoms relaxed under strains of about 1%, x along a and y in the plane of a and b): C₁₁ = 68.4, C₁₂ = 35.5, C₁₃ = 21.5, C₃₃ = 78.1, C₄₄ = 16.2, C₁₄ = −4.2.", "A polycrystal, by Hill's mean: bulk modulus 41.3 GPa, shear modulus 17.8 GPa, Young's modulus 46.8 GPa, Poisson's ratio 0.31."]}, "run_times": {"this_calculation": ["The learned potential PET-OMat, finite-difference Hessian to precondition DFT's relaxation, 4 runs (5 atoms): 11 to 12 s each on 4 vCPUs (AMD EPYC), summing to 45 s.", "VASP, OFR2 relaxation in a fixed cell for the elastic constants, 4 runs (5 atoms, 2,250 k-points): from 58 min (4 steps) to 2.3 h (7 steps) on 32 vCPUs (AMD EPYC), summing to 6.4 h.", "Together these used 205 vCPU-hours."]}}